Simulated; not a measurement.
{"formula": "Si3N4", "space_group": "P31c", "property": "a dopant's or impurity's charge states, levels and formation energy", "of": {"defect": "In on Si's site", "site": ["Si", "6c", 0.082, 0.5124, 0]}, "series": ["Guests on Si's site in Si3N4 (P31c)", "In on Si's site in different crystals"], "results": {"r²SCAN": {"method": {"name": "r²SCAN supercell at one k-point, searched from several starting structures in PBEsol, corrected for its size, and set against HSE06's band edges, with the energies of the states that are stable or nearly so from a larger supercell of 168 atoms", "program": "VASP 6.6.1 for the supercells and the alignment of the band edges, and our DFT code for the host's permittivities, gap in HSE06 and competing phases, with our own scripts for the search, the relaxations and the size correction", "known_error": "As it's run here, 23 levels of single acceptors were 0.20 eV from measured ones on average, or 48% of their mean depth, and mostly too deep. It gave no value for 1 more, which may be the harder ones. The tests of the method as it's run here weren't blind: the calculation, and our rules for which values count, were refined after results on those cases had been seen, though nothing was fitted to them. With earlier builds and no larger supercell, a blind test missed our pass mark on 15 acceptors, whose depths were 0.20 eV from measured ones on average (75% of the mean depth), and mostly too large. Localised holes have come out as much as 0.8 eV too deep, which for Zn in Ga₂O₃ was 108% of the measured depth. Formation energies were checked only for 8 interstitial 3d metals in Si, and were 0.43 eV (16%) from measured ones on average, and mostly too low.", "formation_energies": "They are VASP's, all lowered by 0.08 eV, which is our DFT code's difference from it on single points at a charge of −1, each with its own elements. That is because VASP's PAW files here are lighter."}, "values": {"host_band_gap_in_HSE06_eV": 6.13, "stable_charges": [1, 0, -1, -3], "transition_levels": [{"charges": "+1/0", "above_valence_band_eV": null, "below_conduction_band_eV": null}, {"charges": "0/-1", "rests_on": "the carrier's orbital in the distorted cell without it, which avoids self-interaction", "above_valence_band_eV": 1.0, "below_conduction_band_eV": 5.13, "kind": "hole localised at the defect"}, {"charges": "-1/-3", "above_valence_band_eV": 5.68, "below_conduction_band_eV": 0.45}], "formation_energy_with_fermi_level_at_valence_band_top_eV": {"+1": 4.07, "0": 4.48, "-1": 5.48, "-2": 11.78, "-3": 16.84, "-4": 23.77}, "formation_energy_with_fermi_level_in_mid_gap_eV": 2.41, "growth_for_these_energies": {"favours_the_defect": "most", "chemical_potentials_from_elements_at_0_K_eV": {"In": 0.0, "Si": -1.6}, "in_equilibrium_with": ["elemental In", "N₂ gas at 1000 K and 1 bar"]}, "unpaired_electrons": {"+1": 0, "0": 1, "-1": 0, "-3": 0}, "capture_of_a_carrier": {"charge_before": 0, "captures": "electron", "zero_phonon_line_eV": 5.13, "relaxation_energy_eV": 0.8, "mean_phonon_energy_meV": 86, "huang_rhys_factor": 9.2, "classical_barrier_to_nonradiative_capture_eV": 5.9, "emission_peak_if_radiative_eV": 4.33, "emission_width_at_300_K_eV": 0.64}}, "bader_charges": {"method": "Bader's partition of r²SCAN's density in our DFT code, on VASP's structures and spins, in units of e. They are usually much smaller than formal charges.", "by_the_cell's_charge": {"+1": {"guest": 1.72, "atom_that_it_replaces": 3.21, "nearest_neighbours": [{"element": "N", "count": 4, "mean_charge": -2.25, "in_the_perfect_crystal": -2.41}]}, "−1": {"guest": 1.72, "atom_that_it_replaces": 3.21, "nearest_neighbours": [{"element": "N", "count": 4, "mean_charge": -2.23, "in_the_perfect_crystal": -2.41}]}, "−3": {"guest": 0.7, "atom_that_it_replaces": 3.21, "nearest_neighbours": [{"element": "N", "count": 4, "mean_charge": -2.33, "in_the_perfect_crystal": -2.41}]}}}, "second_code": {"method": "Our DFT code repeated the stable states in r²SCAN as single points on VASP's structures and spins, with its own PAW files and its own energies of the elements. It then searched each for a lower electronic state, with the spin free and the atoms held. The structures, the band edges, any change in a larger supercell and any hydrogen-like estimate are taken from the first calculation, so those aren't checked. For a localised carrier only the closed shell at its structure was repeated, since its energy is taken from that.", "levels_above_valence_band": {"(0/−1)": {"VASP_eV": 1.0, "dft_eV": 0.98, "difference_as_percent_of_the_gap": -0.4}, "(−1/−3)": {"VASP_eV": 5.68, "dft_eV": 5.67, "difference_as_percent_of_the_gap": -0.2}}, "formation_energy_from_the_elements_in_mid_gap": {"VASP_eV": 4.09, "dft_eV": 4.01, "difference_as_percent": -1.9}, "search_by_charge": {"+1": "It found no state more than 0.05 eV lower.", "−1": "It found no state more than 0.05 eV lower.", "−3": "It found no state more than 0.05 eV lower."}}}, "HSE06": {"method": {"name": "HSE06 supercell at one k-point, with the atoms relaxed from where r²SCAN left them after a search in PBEsol, and corrected for its size, with r²SCAN's changes of energy in a larger supercell of 168 atoms", "program": "Our DFT code, after the semilocal runs in VASP 6.6.1, with our own scripts for the search, the relaxations and the size correction", "known_error": "As it's run here, 22 levels of single acceptors were 0.12 eV from measured ones on average, or 29% of their mean depth. It gave no value for 2 more, which may be the harder ones. The tests of the method as it's run here weren't blind: the calculation, and our rules for which values count, were refined after results on those cases had been seen, though nothing was fitted to them. It usually binds a localised hole less deeply than the study in r²SCAN does."}, "values": {"host_band_gap_eV": 6.13, "stable_charges": [1, -1, -3], "transition_levels": [{"charges": "+1/-1", "above_valence_band_eV": 0.69, "below_conduction_band_eV": 5.44}, {"charges": "-1/-3", "above_valence_band_eV": 5.69, "below_conduction_band_eV": 0.44}]}}, "DD-RSH-CAM": {"method": {"name": "DD-RSH-CAM supercell at one k-point, with the atoms relaxed from where r²SCAN left them after a search in PBEsol, and corrected for its size, with r²SCAN's changes of energy in a larger supercell of 168 atoms", "program": "Our DFT code, after the semilocal runs in VASP 6.6.1, with our own scripts for the search, the relaxations and the size correction", "known_error": "As it's run here, 20 levels of single acceptors were 0.53 eV from measured ones on average, or 122% of their mean depth, and mostly too deep. We count that as a miss. It gave no value for 4 more, which may be the harder ones. The tests of the method as it's run here weren't blind: the calculation, and our rules for which values count, were refined after results on those cases had been seen, though nothing was fitted to them. Localised holes have come out over 1 eV too deep, which for Li in MgO is over 150% of the measured depth."}, "values": {"host_band_gap_eV": 7.26, "stable_charges": [1, 0, -1, -3], "transition_levels": [{"charges": "+1/0", "above_valence_band_eV": 1.3, "below_conduction_band_eV": 5.96}, {"charges": "0/-1", "above_valence_band_eV": 1.32, "below_conduction_band_eV": 5.94}, {"charges": "-1/-3", "above_valence_band_eV": 6.51, "below_conduction_band_eV": 0.75}]}}}, "formation_energy_from_the_elements_in_mid_gap": {"about": "The guest comes from its element at 0 K, and any atom that it replaces returns to its own, so no compound limits their chemical potentials. The Fermi level is in the middle of HSE06's gap, and each method has its own lowest charge there. The elements have r²SCAN's structures and magnetic orders in each method, but for weak moments and moves worth under 0.05 eV, and any change that r²SCAN found in a larger supercell is added in each. Unless it's noted otherwise, the r²SCAN and rev-vdW-DF2 values are VASP's, shifted by our DFT code's difference from it on single points in r²SCAN. The HSE06 value comes from the same code and supercells as its levels, with no dispersion forces. The rev-vdW-DF2 value comes from single points in VASP on r²SCAN's structures and spins, at each charge within 0.5 eV of the lowest in r²SCAN. HSE06's and rev-vdW-DF2's formation energies haven't been checked against measurements.", "r²SCAN": {"program": "VASP, shifted towards our DFT code", "charge": -1, "energy_eV": 4.01}, "HSE06": {"program": "our DFT code", "charge": -1, "energy_eV": 4.07, "by_charge_with_fermi_level_at_valence_band_top_eV": {"+1": 5.76, "−1": 7.13, "−3": 18.52}}, "rev-vdW-DF2": {"program": "VASP, shifted towards our DFT code", "charge": -1, "energy_eV": 4.15}, "agreement": {"on_the_sign": "they agree", "spread_eV": 0.14, "spread_as_percent_of_the_mean_size": 3}}, "explaining_quantities": {"about": "These are for the first supercell, and the charges that came out stable, except those whose energy is only an estimate. Each functional relaxes from the last one's structure, and stops once it's predicted to gain under 8 meV more (16 in r²SCAN, after its first step), so distances may be a few hundredths of an Å off its own minimum, or still the last one's. One k-point can split bonds that should be equal, by as much as 6% for a soft centre in a narrow gap, and so a splitting of that size doesn't show a real distortion. A guest's move off its site may be false too. Orbitals are Kohn–Sham ones at the supercell's one k-point, which misses the band edges, and count from that functional's own valence-band top with no correction for the cell's charge, so they aren't transition levels. The nearest atoms needn't all be bonded.", "host_band_edges_on_r²SCAN's_structure_with_the_mean_potentials_aligned": {"r²SCAN": {"valence_band_top_eV": 0.0, "conduction_band_bottom_eV": 5.33}, "HSE06": {"valence_band_top_eV": -0.71, "conduction_band_bottom_eV": 5.42}}, "host_static_permittivity_in_r²SCAN_principal_values": [7.6, 7.8, 7.8], "r²SCAN": {"moments_and_shares": "within VASP's atomic spheres", "nearest_atoms_of_the_replaced_atom_Å": {"N": [1.73, 1.74, 1.74, 1.75]}, "by_charge": {"+1": {"nearest_atoms_Å": {"N": [2.05, 2.08, 2.29, 2.35]}, "guest_off_its_site_Å": 1.64, "largest_move_of_a_host_atom_Å": 0.93, "the_cell's_moment_μB": 0, "highest_filled_orbital": {"eV": -0.07, "percent_on_the_guest": 0}, "lowest_empty_orbital": {"eV": 2.99, "percent_on_the_guest": 56}}, "0": {"nearest_atoms_Å": {"N": [1.98, 2.02, 2.03, 2.12]}, "guest_off_its_site_Å": 0.21, "largest_move_of_a_host_atom_Å": 0.4, "percent_of_the_trapped_carrier_on_the_guest": 3}, "-1": {"nearest_atoms_Å": {"N": [2.0, 2.05, 2.05, 2.05]}, "guest_off_its_site_Å": 0.12, "largest_move_of_a_host_atom_Å": 0.38, "the_cell's_moment_μB": 0, "highest_filled_orbital": {"eV": 0.03, "percent_on_the_guest": 3}, "lowest_empty_orbital": {"eV": 5.6, "percent_on_the_guest": 5}}, "-3": {"nearest_atoms_Å": {"N": [2.25, 2.31, 2.39, 2.64, 2.75]}, "guest_off_its_site_Å": 2.01, "largest_move_of_a_host_atom_Å": 0.3, "the_cell's_moment_μB": 0, "highest_filled_orbital": {"eV": 2.89, "percent_on_the_guest": 55}, "lowest_empty_orbital": {"eV": 5.71, "percent_on_the_guest": 4}}}}, "HSE06": {"moments_and_shares": "Hirshfeld's and Voronoi's, in our DFT code", "nearest_atoms_of_the_replaced_atom_Å": {"N": [1.73, 1.74, 1.74, 1.75]}, "by_charge": {"+1": {"nearest_atoms_Å": {"N": [2.04, 2.08, 2.27, 2.35]}, "guest_off_its_site_Å": 1.61, "largest_move_of_a_host_atom_Å": 0.93, "the_cell's_moment_μB": 0, "highest_filled_orbital": {"eV": -0.08, "percent_on_the_guest": 0}, "lowest_empty_orbital": {"eV": 3.97, "percent_on_the_guest": 42}}, "-1": {"nearest_atoms_Å": {"N": [1.99, 2.04, 2.04, 2.04]}, "guest_off_its_site_Å": 0.12, "largest_move_of_a_host_atom_Å": 0.36, "the_cell's_moment_μB": 0, "highest_filled_orbital": {"eV": 0.01, "percent_on_the_guest": 1}, "lowest_empty_orbital": {"eV": 6.41, "percent_on_the_guest": 2}}, "-3": {"nearest_atoms_Å": {"N": [2.24, 2.32, 2.37, 2.64, 2.76]}, "guest_off_its_site_Å": 2.0, "largest_move_of_a_host_atom_Å": 0.3, "the_cell's_moment_μB": 0, "highest_filled_orbital": {"eV": 3.24, "percent_on_the_guest": 44}, "lowest_empty_orbital": {"eV": 6.51, "percent_on_the_guest": 2}}}}, "DD-RSH-CAM": {"moments_and_shares": "Hirshfeld's and Voronoi's, in our DFT code", "nearest_atoms_of_the_replaced_atom_Å": {"N": [1.73, 1.74, 1.74, 1.75]}, "by_charge": {"+1": {"nearest_atoms_Å": {"N": [2.04, 2.07, 2.27, 2.37]}, "guest_off_its_site_Å": 1.58, "largest_move_of_a_host_atom_Å": 0.94, "the_cell's_moment_μB": 0, "highest_filled_orbital": {"eV": -0.09, "percent_on_the_guest": 0}, "lowest_empty_orbital": {"eV": 5.08, "percent_on_the_guest": 43}}, "0": {"nearest_atoms_Å": {"N": [1.97, 2.02, 2.02, 2.14]}, "guest_off_its_site_Å": 0.22, "largest_move_of_a_host_atom_Å": 0.39, "the_cell's_moment_μB": 1, "moment_on_the_guest_μB": 0.02, "highest_filled_orbital": {"eV": -0.07, "percent_on_the_guest": 0}, "lowest_empty_orbital": {"eV": 2.74, "percent_on_the_guest": 2}}, "-1": {"nearest_atoms_Å": {"N": [1.99, 2.04, 2.04, 2.04]}, "guest_off_its_site_Å": 0.11, "largest_move_of_a_host_atom_Å": 0.37, "the_cell's_moment_μB": 0, "highest_filled_orbital": {"eV": 0.01, "percent_on_the_guest": 1}, "lowest_empty_orbital": {"eV": 7.54, "percent_on_the_guest": 1}}, "-3": {"nearest_atoms_Å": {"N": [2.24, 2.29, 2.36, 2.67, 2.77]}, "guest_off_its_site_Å": 1.96, "largest_move_of_a_host_atom_Å": 0.31, "the_cell's_moment_μB": 0, "highest_filled_orbital": {"eV": 3.56, "percent_on_the_guest": 45}, "lowest_empty_orbital": {"eV": 7.63, "percent_on_the_guest": 2}}}}}, "structure": {"host": {"relaxed_in": "r²SCAN", "relaxed_by": "our DFT code", "cell": {"a": 7.753, "c": 5.62}, "sites": [["Si", "6c", 0.082, 0.5124, 0], ["Si", "6c", 0.0863, 0.8328, 0.2922], ["N", "2a", 0, 0, 0.2929], ["N", "2b", "1/3", "2/3", 0.9444], ["N", "6c", 0.0034, 0.6852, 0.0387], ["N", "6c", 0.0456, 0.3902, 0.2727]], "starting_structure": "a calculated one from the Materials Project"}, "defect_in_r²SCAN": {"supercell_vectors_Å": [[3.876, -6.714, 5.62], [-7.753, 0.0, 5.62], [-3.876, -6.714, -5.62]], "the_16_nearest_atoms_from_the_guest_by_charge_Å": {"+1": [["N", 0.99, -0.42, -1.74], ["N", 1.54, -0.02, 1.4], ["N", 0.28, 2.27, -0.18], ["N", -1.1, -0.33, 2.04], ["N", 0.24, -2.56, -0.11], ["Si", 0.5, 0.33, 2.63], ["Si", 1.1, -2.11, -1.6], ["N", -2.2, 1.42, -1.54], ["Si", -0.81, 2.5, -1.55], ["Si", 0.41, 0.28, -3.18], ["Si", 0.1, 3.05, 1.41], ["Si", 2.99, -0.84, 1.31], ["N", 0.05, 1.99, 2.74], ["Si", -1.4, -3.16, -0.32], ["N", -2.16, -2.25, -1.6], ["Si", -1.39, -2.05, 2.49]], "0": [["N", -0.2, -1.2, -1.56], ["N", -1.36, 1.48, 0.27], ["N", 0.37, -0.76, 1.84], ["N", 1.63, 1.33, -0.27], ["N", 2.65, -1.15, 0.26], ["Si", 1.81, -1.62, 1.74], ["Si", -2.14, 1.78, -1.16], ["Si", -0.87, -0.43, -2.89], ["Si", -0.83, -0.38, 2.94], ["Si", -0.17, -2.84, -1.22], ["N", -1.21, 1.26, -2.56], ["Si", -1.14, 2.35, 1.68], ["Si", 3.14, 0.5, 0.05], ["Si", 1.28, 3.01, 0.07], ["N", -0.98, -3.3, 0.24], ["N", 0.43, 3.11, 1.56]], "-1": [["N", -0.33, -1.26, -1.51], ["N", -1.47, 1.39, 0.3], ["N", 1.55, 1.28, -0.37], ["N", 0.24, -0.87, 1.84], ["N", 2.54, -1.21, 0.28], ["Si", 1.7, -1.68, 1.75], ["Si", 2.97, 0.48, 0.04], ["Si", -2.24, 1.7, -1.13], ["Si", -0.98, -0.5, -2.86], ["Si", -1.23, 2.28, 1.69], ["Si", 1.19, 2.86, 0.05], ["N", -1.32, 1.19, -2.54], ["Si", -0.94, -0.45, 2.94], ["Si", -0.28, -2.89, -1.2], ["N", 0.32, 3.06, 1.56], ["N", -1.08, -3.38, 0.26]], "-3": [["N", 0.33, 2.22, 0.04], ["N", 1.57, -0.37, -1.66], ["N", 1.85, -0.05, 1.51], ["N", -0.75, -0.25, 2.52], ["N", 0.74, -2.65, -0.03], ["Si", 0.85, 0.41, 2.74], ["Si", 1.53, -2.01, -1.47], ["Si", -0.44, 2.57, -1.37], ["N", -1.97, 1.69, -1.53], ["Si", 0.87, 0.36, -2.97], ["Si", -0.96, -3.01, -0.19], ["N", -1.84, -2.28, -1.51], ["Si", -3.03, 1.31, -0.2], ["N", -0.74, -0.29, -3.29], ["N", -2.47, 1.88, 1.37], ["Si", 0.56, 3.08, 1.42]]}}}, "notes": {"on all the methods": ["Charges from +1 to −5 were calculated, in a supercell of 84 atoms whose images lie 9.6 Å apart. There, at one mean-value k-point, away from Γ, VASP relaxed 113 defect structures with PBEsol, and then, with r²SCAN, the best at each charge that the defect held. A relaxation stops, often at its first step in the second functional, once it is predicted to gain under 4 meV more in the first or 8 meV in the second (16 after its first step), and that gain is counted. One that runs out of steps may have up to 50 meV left. The size correction (after Kumagai and Oba) uses a static permittivity of 7.6 to 7.8 by axis. Of the structures in PBEsol, 28 began from random distortions on the reported site, at charges of +1, −1 and −3, and one of these came to no usable end. Where PBEsol left other forms near the best there, the lowest few were relaxed in r²SCAN too. Last, six in PBEsol began from the best structure of a nearby charge. That stage, with its finds carried to nearby charges, lowered the first supercell's own state by 0.15 eV at −2 and 0.27 eV at −3. Each of two sites of Si had its own search through the charges. The numbers here are for the site Si1, on which the defect costs least in r²SCAN, to within 0.05 eV, at a charge of 0.", "The levels on the other site are only for information, and are from r²SCAN's energies in the first supercell, counted from HSE06's valence-band top. On Si2 it costs 0.12 eV more in mid-gap, and has (0/−1) at 1.12 eV; (−1/−3) at 5.86 eV.", "At a charge of −3 it has moved so far that it is really an interstitial beside a vacancy.", "This In has no valence electron left to give once the defect's charge is −1, so at +1 the further holes are on the host's atoms.", "Only the nearest neighbours are listed, so longer bonds may be left out.", "An element's sites are numbered in the order in which the structure lists them.", "Every value leaves out spin–orbit coupling, which in r²SCAN hardly changes the host's gap.", "The host was relaxed with its symmetry kept. On a coarser k-mesh that both codes took, VASP's gap with the supercell's PAW files differs from our DFT code's in HSE06 by +0.006 eV (+0.1%), and in DD-RSH-CAM by +0.043 eV (+0.6%). The conduction-band bottom is set by our DFT code's gap, so depths below it from VASP's cells would change by as much against VASP's own.", "DD-RSH-CAM's share of exact exchange comes from the electronic permittivity in r²SCAN, and wasn't made self-consistent. Fitted to the screening in the random-phase approximation on r²SCAN's bands, its inverse range is 1.46 Å⁻¹.", "The search can still miss a lower structure. In 91 settled defects of a random sample, twelve further random starting structures at each charge that they held lowered the least energy at some Fermi level by over 0.1 eV in 11, in r²SCAN's first supercell. The median of those falls was 0.4 eV (17% of the gap), and the largest 1.9 eV. Counting unstable charges too, 27 of 424 states fell by over 0.1 eV. This record's values include no such further random structures.", "At a charge of −2 and −3, the stage with random starts replaced the search's earlier state, for a gain of under 0.5 eV. That earlier state didn't go on to any larger supercell or hybrid, where it could be the lower. ", "To scale any error here, 0.1 eV is 1.6% of this crystal's gap in HSE06. The tests and other runs of ours that the methods' notes cite mostly used earlier builds of the programs."], "on r²SCAN": ["Aligned by the mean electrostatic potential, HSE06's valence-band top lies 0.71 eV below r²SCAN's, and its conduction-band bottom 0.09 eV above r²SCAN's, whose gap is 5.33 eV with the supercell's settings. Unless it is said below, a deep level stays put while those edges move, so its depth changes by that edge's shift.", "With r²SCAN, VASP also relaxed the states that are stable or nearly so in a larger supercell, of 168 atoms whose images lie 13.4 Å apart, and corrected them likewise. That changed their energies by +0.07 eV at +1, −0.02 eV at 0 with the hole trapped, −0.04 eV at −1, −0.07 eV at −2 and −0.10 eV at −3. The results include those changes, while the structures and the relaxation that follows a capture are the first cell's. Any other charge takes the change of the nearest one that was repeated without a trapped carrier. Counting from the valence-band top, the first cell alone gave (+1/0) unsettled at 0.49 eV; (0/−1) at 1.03 eV; (−1/−3) at 5.71 eV.", "The level (+1/0) isn't settled, since if the localised hole comes out too deep, it comes out too near the valence band. The crossing (+1/−1) doesn't depend on that, and lies 0.71 eV above the valence-band top. At the level (0/−1) the hole is localised on a single N (one with 1 In and 2 Si neighbours). Its energy is taken from the orbital that it empties, in the distorted cell with that orbital filled, since r²SCAN would spread it out, and moves with the valence-band top from r²SCAN to HSE06. The level (−1/−3) takes more than one electron at once (negative U), and there the charge −2 lies 0.62 eV higher.", "At a charge of −1, it has 4 N at 2.00 to 2.05 Å, where Si had 4 N at 1.74 Å. At a charge of +1, it has 4 N at 2.05 to 2.35 Å, where Si had 4 N at 1.74 Å (of which 1 N is now 4.25 Å away), and lies 1.6 Å off the site, and one N atom has moved 0.9 Å away from the defect's site, and two N have formed a bond of 1.51 Å. At a charge of −3, it has 4 N at 2.25 to 2.64 Å, where Si had 4 N at 1.74 Å (of which 1 N is now 3.85 Å away), and lies 2.0 Å off the site. At a charge of 0 the defect has the localised hole. 69% of its orbital is on one N. The N's 2 bonds to Si, of 1.68 Å, lengthen by 0.07 Å, and its bond to In, of 2.05 Å, lengthens by 0.08 Å.", "At a charge of 0 the defect can capture an electron from the conduction-band bottom, which frees 5.13 eV. The atoms then move, by 1.6 amu^½ Å in mass-weighted distance, and give 0.80 eV to phonons, so the emission peaks at 4.33 eV. Of that relaxation, 0.23 eV is the correction for the cell's size, mostly for the ions' polarisation beyond it. The motion and its forces are only those within the cell. By the forces that set off that motion, the phonons' mean energy is 86 meV, and so the Huang–Rhys factor is 9.2. That makes the band 0.62 eV wide at half its height in the cold, and 0.64 eV at 300 K. The two states' parabolas cross 5.9 eV up, which is the classical barrier to capture without light. Any error in HSE06's gap passes into these energies. Stiff modes rule the phonons' mean energy, so the Huang–Rhys factor is a lower bound. The electron is taken from its band's edge, though by this method it first traps itself in this crystal, by 0.35 eV, which would lower the zero-phonon line by as much. In our tests of an earlier version of this method in GaN, emission peaks were 0.15 to 0.9 eV too low, or 4 to 26% of its gap.", "By this method a hole also traps itself in the perfect crystal, by perhaps 0.29 eV, so no more than the rest of its depth binds it to the defect.", "These numbers aren't settled, and are only for information. Counted from the valence-band top, the runs put the level (+1/0) at 0.41 eV.", "With the Fermi level at the valence-band top, the formation energy is 30.19 eV at a charge of −5. By these runs that charge is never stable, and in a larger cell the defect may not keep it.", "N₂ is taken as no richer than at 1000 K and 1 bar, and all else is at 0 K. With the Fermi level less than 0.65 eV below the conduction-band bottom its energy is below zero, so it would form until it had pushed the Fermi level back.", "The supercell's shape and volume were held, and the strain around this In reaches its images, so the formation energies may be too high or too low.", "The size correction reaches 3.2 eV in the first supercell, so the energy at a charge of −3 and −4 is less sure. By this method, the last electron at a charge of −3 is bound hardly more deeply, if at all, than one that traps itself in the perfect crystal, which gains 0.35 eV with its self-interaction avoided. So it may belong or pass to the host, and that charge may not be stable. The charge 0 is stable by only 0.30 eV, which is within this method's error, so it may not be stable at all. HSE06 often makes so wide a gap too narrow, by a few tenths of an eV or, in the widest, by over 2 eV, so levels may lie further from one edge or both than is given, and one just inside the true gap may be missed. The edges' error also passes into the formation energies of charged states, and of those with a shallow or localised carrier.", "The chemical potentials rest on energies at 0 K in r²SCAN, by our DFT code, of the elements, the host and any competing phases, each relaxed within its symmetry and searched for lower magnetic states in small cells. Those phases were picked from lists of known and predicted crystals by earlier calculations and learned potentials' estimates, so one may have been missed. Unmeasured cells that seem to be only the host with a little of the guest weren't counted."], "on HSE06": ["Our DFT code then relaxed the perfect cell and eight of the defect's structures in HSE06, on the same lattice. The perfect cell's atoms moved by up to 0.01 Å, which gained 0.01 eV, and the defect's structures were given the same moves beforehand. The valence-band top and the gap of 6.13 eV are HSE06's by our DFT code for the crystal's own cell, whose atoms were relaxed likewise, but on a k-mesh and with its symmetry kept. That hardly changed the gap.", "At each structure's end our DFT code searched for a lower electronic state, with the net spin free. The atoms were held in that search, so it can miss a state that is lower only once they have moved. For the states that count it found none more than 0.03 eV lower.", "With r²SCAN, VASP also relaxed the states that are stable or nearly so in a larger supercell, of 168 atoms whose images lie 13.4 Å apart, and corrected them likewise. That changed their energies by +0.07 eV at +1, −0.02 eV at 0, −0.04 eV at −1, −0.07 eV at −2 and −0.10 eV at −3. HSE06 wasn't run in that cell, and its energies at those charges are given the same changes. Any other charge takes the change of the nearest one that was repeated without a trapped carrier. Where its own hole is spread and not trapped, that state takes the change of the one without it.", "As the Fermi level rises through the gap, the defect's charge goes from +1 to −1, then −3. (+1/−1) lies 0.69 eV above the valence-band top and 5.44 eV below the conduction-band bottom. It takes more than one electron at once (negative U), and there the charge 0 lies 0.11 eV higher. (−1/−3) lies 5.69 eV above the valence-band top and 0.44 eV below the conduction-band bottom. It takes more than one electron at once (negative U), and there the charge −2 lies 0.71 eV higher.", "Counting from the valence-band top, the study from r²SCAN's energies, in the same gap, has (+1/0) unsettled at 0.41 eV; (0/−1) at 1.00 eV; (−1/−3) at 5.68 eV. That study's energy at a charge of 0 isn't plain r²SCAN's, whose self-interaction tends to spread a carrier. The trapped hole's energy is taken from its orbital, as calculated in the same structure without that carrier.", "At a charge of −1, it has 4 N at 1.99 to 2.04 Å, where Si had 4 N at 1.74 Å. At a charge of +1, it has 4 N at 2.04 to 2.35 Å, where Si had 4 N at 1.74 Å (of which 1 N is now 4.22 Å away), and lies 1.6 Å off the site, and one N atom has moved 0.9 Å away from the defect's site, and two N have formed a bond of 1.50 Å. At a charge of −3, it has 4 N at 2.24 to 2.64 Å, where Si had 4 N at 1.74 Å (of which 1 N is now 3.85 Å away), and lies 2.0 Å off the site.", "The defect's own relaxation in HSE06 gained 0.02 eV at +1, 0.01 eV at 0, 0.00 eV at −1, 0.02 eV at −2, 0.01 eV at −3, 0.01 eV at −4 and 0.01 eV at −5. With self-interaction taken out, the study in r²SCAN traps a hole 1.00 eV from the valence-band top, at a charge of 0. Methods can differ by half an eV or more on such a carrier, even on one structure.", "The following capture's numbers are only for information, and aren't settled, since one of its two states isn't counted as stable. At a charge of 0 the defect can capture an electron from the conduction-band bottom, which frees 5.56 eV. The atoms then move, by 1.6 amu^½ Å in mass-weighted distance, and give 0.89 eV to phonons, so the emission peaks at 4.67 eV. Of that relaxation, 0.23 eV is the correction for the cell's size, mostly for the ions' polarisation beyond it. The motion and its forces are only those within the cell. By the forces that set off that motion, the phonons' mean energy is 86 meV, and so the Huang–Rhys factor is 10. That makes the band 0.65 eV wide at half its height in the cold, and 0.68 eV at 300 K. The two states' parabolas cross 6.1 eV up, which is the classical barrier to capture without light. Any error in HSE06's gap passes into these energies. This capture is at the level (0/−1), 0.58 eV above the valence-band top and 5.56 eV below the conduction-band bottom. That isn't among the levels above, since the state at a charge of 0 misses being stable by 0.11 eV where it comes nearest. In that state, with one unpaired electron and 66% of the atoms' spin on one N, it has 4 N at 1.97 to 2.12 Å, where Si had 4 N at 1.74 Å.", "In the study in r²SCAN, the last electron at a charge of −3 is bound hardly more deeply, if at all, than one that traps itself in the perfect crystal, which gains 0.35 eV with its self-interaction avoided. So it may belong or pass to the host, and that charge may not be stable. HSE06 often makes so wide a gap too narrow, by a few tenths of an eV or, in the widest, by over 2 eV, so levels may lie further from one edge or both than is given, and one just inside the true gap may be missed."], "on DD-RSH-CAM": ["Our DFT code then relaxed the perfect cell and eight of the defect's structures in DD-RSH-CAM, on the same lattice. The perfect cell's atoms moved by up to 0.02 Å, which gained 0.04 eV, and the defect's structures were given the same moves beforehand. The valence-band top and the gap of 7.26 eV are DD-RSH-CAM's by our DFT code for the crystal's own cell, whose atoms were relaxed likewise, but on a k-mesh and with its symmetry kept. That widened the gap by 0.02 eV. DD-RSH-CAM's share of exact exchange falls from 100% at short range to 25% at long range, which is the inverse of the crystal's electronic permittivity, and is half way between at 0.3 Å.", "At each structure's end our DFT code searched for a lower electronic state, with the net spin free. The atoms were held in that search, so it can miss a state that is lower only once they have moved. For the states that count it found none more than 0.03 eV lower.", "With r²SCAN, VASP also relaxed the states that are stable or nearly so in a larger supercell, of 168 atoms whose images lie 13.4 Å apart, and corrected them likewise. That changed their energies by +0.07 eV at +1, −0.02 eV at 0, −0.04 eV at −1, −0.07 eV at −2 and −0.10 eV at −3. DD-RSH-CAM wasn't run in that cell, and its energies at those charges are given the same changes. Any other charge takes the change of the nearest one that was repeated without a trapped carrier. Where its own hole is spread and not trapped, that state takes the change of the one without it.", "It takes more than one electron at once (negative U), and there the charge −2 lies 0.75 eV higher.", "Counting from the valence-band top, the study from r²SCAN's energies, in HSE06's gap of 6.1 eV, has (+1/0) unsettled at 0.41 eV; (0/−1) at 1.00 eV; (−1/−3) at 5.68 eV. That puts (0/−1) 5.13 eV and (−1/−3) 0.45 eV below HSE06's conduction-band bottom. That study's energy at a charge of 0 isn't plain r²SCAN's, whose self-interaction tends to spread a carrier. The trapped hole's energy is taken from its orbital, as calculated in the same structure without that carrier.", "At a charge of −1, it has 4 N at 1.99 to 2.04 Å, where Si had 4 N at 1.74 Å. At a charge of 0, with one unpaired electron and 73% of the atoms' spin on one N, it has 4 N at 1.97 to 2.14 Å, where Si had 4 N at 1.74 Å. At a charge of +1, it has 4 N at 2.04 to 2.37 Å, where Si had 4 N at 1.74 Å (of which 1 N is now 4.20 Å away), and lies 1.6 Å off the site, and one N atom has moved 0.9 Å away from the defect's site, and two N have formed a bond of 1.49 Å. At a charge of −3, it has 4 N at 2.24 to 2.67 Å, where Si had 4 N at 1.74 Å (of which 1 N is now 3.81 Å away), and lies 2.0 Å off the site.", "At a charge of −5 it can rearrange, but the best such structure that was found misses being stable by 0.17 eV where it comes nearest: it has 4 N at 2.42 to 2.72 Å and 2 Si at 2.67 to 2.71 Å, where Si had 4 N at 1.74 Å (of which 1 N is now 4.31 Å away), and lies 2.4 Å off the site.", "The defect's own relaxation in DD-RSH-CAM gained 0.04 eV at +1, 0.02 eV at 0, 0.01 eV at −1, 0.04 eV at −2, 0.02 eV at −3, 0.03 eV at −4 and 0.03 eV at −5. With self-interaction taken out, the study in r²SCAN traps a hole 1.00 eV from the valence-band top, at a charge of 0. Methods can differ by half an eV or more on such a carrier, even on one structure.", "Of that relaxation, 0.24 eV is the correction for the cell's size, mostly for the ions' polarisation beyond it. The motion and its forces are only those within the cell. By the forces that set off that motion, the phonons' mean energy is 86 meV, and so the Huang–Rhys factor is 13. That makes the band 0.72 eV wide at half its height in the cold, and 0.74 eV at 300 K. The two states' parabolas cross 5.5 eV up, which is the classical barrier to capture without light. Any error in DD-RSH-CAM's gap passes into these energies. Stiff modes rule the phonons' mean energy, so the Huang–Rhys factor is a lower bound. This hybrid's light, as it's calculated here, wasn't checked against measurement.", "The charge 0 is stable by only 0.01 eV, which is within this method's error, so it may not be stable at all. In the study in r²SCAN, the last hole at a charge of +1 is bound hardly more deeply, if at all, than one that traps itself in the perfect crystal, which gains perhaps 0.29 eV with its self-interaction avoided. So it may belong or pass to the host, and that charge may not be stable. In the study in r²SCAN, the last electron at a charge of −3 is bound hardly more deeply, if at all, than one that traps itself in the perfect crystal, which gains 0.35 eV with its self-interaction avoided. So it may belong or pass to the host, and that charge may not be stable.", "The search can miss holes that are trapped on separate anions, and the hybrid was given a further start for them only where its notes say so, on one choice of atoms. So a state with several holes may lie lower than any here, by some tenths of an eV or more, which would move or add levels on the valence band's side."]}, "run_times": ["HSE06 single point, with a search for lower states, in our DFT code, 2 runs (84 atoms): 140 to 182 s each on 8 vCPUs (AMD EPYC, Intel Xeon).", "HSE06 relaxation, with a search for lower states, in our DFT code, 9 runs (84 atoms): 106 to 2,753 s each on 8 vCPUs (AMD EPYC, Intel Xeon).", "HSE06 band edges of the host in our DFT code (28 atoms): 16 s on 16 vCPUs (AMD EPYC).", "HSE06 relaxation of the host's own cell in our DFT code (28 atoms): 45 s on 8 vCPUs (AMD EPYC).", "HSE06 band edges of the host in our DFT code (28 atoms): 135 s on 8 vCPUs (Intel Xeon).", "DD-RSH-CAM single point, with a search for lower states, in our DFT code, 2 runs (84 atoms): 112 to 237 s each on 8 vCPUs (AMD EPYC, Intel Xeon).", "DD-RSH-CAM relaxation, with a search for lower states, in our DFT code, 9 runs (84 atoms): 117 to 2,046 s each on 8 vCPUs (AMD EPYC, Intel Xeon).", "DD-RSH-CAM band edges of the host in our DFT code (28 atoms): 34 s on 16 vCPUs (AMD EPYC).", "DD-RSH-CAM relaxation of the host's own cell in our DFT code (28 atoms): 90 s on 8 vCPUs (AMD EPYC).", "DD-RSH-CAM band edges of the host in our DFT code (28 atoms): 92 s on 8 vCPUs (AMD EPYC).", "HSE06 single point of a reference in our DFT code, 2 runs (1 to 2 atoms): 13 to 24 s each on 8 vCPUs (AMD EPYC).", "r²SCAN single point, with a search for lower states, in our DFT code, 5 runs (84 atoms): 33 to 53 s each on 8 vCPUs (AMD EPYC, Intel Xeon).", "r²SCAN single point of a reference in our DFT code, 2 runs (1 to 2 atoms): 3 to 5 s each on 8 vCPUs (AMD EPYC)."]}